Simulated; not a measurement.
{"material": "amorphous SiO₂/largely crystalline HfO₂ with an oxide layer of 50% La and 50% Pm", "family": "dipole layers between amorphous silica and largely crystalline hafnia", "design": {"dopant": "La", "codopant": "Pm", "share": 50}, "added_cations_1e14_per_cm2": {"La": 3.63, "Pm": 3.63}, "method": "Learned potentials made this structure. NEP89 quenched the two films, and PET-MAD relaxed them, and then, with every mass set to 25 u, melted the middle of the stack at 5000 K, held it at 3200 K for 4.5 ps, cooled it to 1400 K in 9 ps and then to 100 K, and relaxed it. r²SCAN in our DFT code at 500 eV (PAW, Γ point, dipole correction) then relaxed it for up to 12 steps, towards 0.12 eV/Å. Atoms tagged 0 stayed where the potentials put them, and those tagged 2 moved as one body. The undoped stacks' and crystalline oxides' values were calculated beforehand in our DFT code, with the same PAW files. A threshold shift is the vacuum step of a blank, which is the same stack with a layer of HfO₂, less this stack's. The learned potential is poor for open 4f shells, so it melted La in place of Pm, and only the DFT relaxation tells the two apart. There Pm is trivalent, with its 4f electrons held in the core, so their levels are left out of the gap.", "check_against_measurements": "This method missed its check: for six elements, differences between mean shifts were 0.32 V off, where 0.25 was allowed and predicting no change gives 0.44. That supports a large change's direction, and not its size. The other quantities are unchecked. No measured shift was compared for Pm.", "limits": "There is no silicon channel, gate metal or fixed charge, and the layer was put at the interface by hand. The potentials have no explicit long-range electrostatics. PET-MAD's energies favour large dipoles more than r²SCAN's do, so it probably exaggerates differences between layers. The slab's free faces can set its gap. The melt's height is fixed by an assumed volume for each oxide, which the added thickness mostly repeats.", "note": "This is one small glass. Its step scatters from glass to glass by 0.6 to 1.2 V, depending on the layer, so only the mean of many is a prediction. A state's shares are as our DFT code divides it among the atoms, and another division would give other shares.", "caution": "Some of these results are doubtful; see the notes after them.", "zero_of_the_shifts": "The blank only adds HfO₂ to HfO₂, which should shift nothing, yet its vacuum step lies 0.26 ± 0.05 V from that of the stack with no layer, for an unknown cause. So the zero of these shifts is unsure by about that much, and those from the blank were mostly more negative than the measured ones.", "threshold_shift_of_all_cells_V": {"mean": -0.675, "standard_error": 0.064, "cells": 128, "mean_from_the_stack_with_no_layer": -0.411}, "r2SCAN": {"vacuum_step_hafnia_less_silica_eV": -1.579, "slab_gap_eV": 3.875, "highest_filled_state_shares": {"Si": 0.03, "O": 0.93, "Hf": 0.02, "Pm": 0.01, "La": 0.02}, "lowest_empty_state_shares": {"Si": 0.0, "O": 0.44, "Hf": 0.53, "Pm": 0.0, "La": 0.03}, "threshold_shift_V": -0.216, "largest_force_left_eV_per_angstrom": 0.412, "dopants": {"La": {"effective_coordination_number": 6.2, "oxygen_bond_angstrom": 2.489, "share_of_its_oxygens_on_Si": 0.46, "share_of_its_oxygens_on_Hf": 0.67}, "Pm": {"effective_coordination_number": 5.38, "oxygen_bond_angstrom": 2.38, "share_of_its_oxygens_on_Si": 0.38, "share_of_its_oxygens_on_Hf": 0.62}}, "Si_O_Si_bridges": 41, "oxygens_on_one_Si": 14, "O_O_bonds": 0}, "structure_from_the_learned_potentials": {"cell_angstrom": [10.5, 10.5, 29.0], "elements": "Si O O Si O O Si O O O O O O O O O O O Si Si O Si O O O O Si Si O O Si O O Si Si O Si O Si Si O O O O Si Si O O O O O O O Si Si O O O Si Si Si O O Si O O O Si O O O Si O O O O Hf O O O O Hf O O O O Hf O O O O O O Hf O Hf O O Hf O O O O Hf Hf Hf Hf Hf O Hf Hf Hf Hf O Hf Hf Hf O Hf O O O O Hf O Hf O O O O O O O O O O Hf O O Hf O Hf O O Pm La O O O Pm La O O La O O Pm La O O O O Pm O", "tags": "00100110100011011001000010011011101100100111100001101101110010010111010111121121111211222212122221221222112121112122112211122111221212221122211211111111111111111111", "positions_angstrom": [[9.808, 4.388, 5.882], [6.827, 3.411, 7.675], [9.455, 9.407, 11.689], [0.954, 9.727, 6.329], [6.502, 7.398, 5.333], [4.908, 6.886, 9.772], [2.954, 4.449, 8.936], [2.878, 5.903, 8.237], [8.554, 7.922, 9.631], [0.759, 0.532, 5.343], [5.803, 4.938, 5.885], [9.678, 7.114, 7.337], [0.662, 5.184, 12.055], [4.323, 1.354, 11.328], [9.866, 4.404, 7.496], [2.941, 8.343, 8.921], [9.666, 3.932, 10.191], [4.779, 7.23, 7.17], [6.358, 0.833, 6.317], [9.612, 4.634, 11.703], [8.28, 4.0, 5.487], [10.03, 7.358, 5.774], [0.396, 3.266, 5.389], [7.738, 0.859, 7.216], [6.055, 4.072, 10.332], [0.888, 8.255, 5.648], [6.811, 3.658, 6.079], [9.526, 9.267, 10.119], [2.62, 9.827, 11.094], [4.859, 0.7, 7.033], [0.1, 4.416, 8.927], [1.927, 7.344, 11.262], [5.092, 4.806, 17.813], [3.263, 0.778, 7.467], [5.84, 3.226, 8.991], [2.872, 4.851, 10.588], [3.914, 7.117, 8.513], [10.159, 9.804, 7.351], [5.812, 0.774, 10.786], [6.037, 6.415, 6.528], [4.265, 3.652, 8.494], [8.693, 5.946, 12.011], [6.003, 1.642, 9.406], [1.542, 3.667, 8.716], [1.558, 5.815, 10.869], [0.844, 1.93, 6.194], [7.196, 6.24, 7.687], [6.655, 10.052, 5.336], [10.175, 5.834, 5.207], [1.717, 1.765, 11.35], [6.118, 0.647, 14.572], [2.39, 1.992, 6.757], [0.542, 8.916, 9.686], [2.872, 0.902, 10.689], [7.415, 8.677, 5.73], [0.524, 3.234, 19.149], [0.585, 5.871, 9.553], [3.082, 0.935, 9.067], [9.21, 0.554, 7.863], [8.287, 7.394, 8.105], [2.602, 3.609, 15.124], [6.299, 2.237, 5.472], [8.869, 8.301, 5.086], [2.038, 8.629, 10.206], [10.222, 1.77, 7.393], [6.785, 1.424, 11.931], [5.955, 9.701, 10.738], [7.034, 1.531, 13.522], [7.6, 8.695, 7.372], [9.03, 0.164, 9.425], [2.43, 9.941, 6.997], [2.438, 5.971, 15.661], [5.922, 10.177, 20.283], [4.05, 2.967, 15.124], [6.09, 5.24, 20.3], [6.169, 9.01, 23.903], [7.459, 9.59, 14.892], [2.741, 5.099, 14.273], [2.67, 9.012, 23.905], [2.736, 0.034, 20.312], [2.629, 7.552, 19.189], [9.611, 7.043, 16.667], [5.691, 2.615, 19.925], [4.415, 6.607, 21.9], [4.158, 9.657, 18.48], [1.191, 7.006, 15.654], [4.413, 2.609, 23.477], [9.667, 6.571, 23.862], [0.917, 9.332, 22.092], [2.667, 3.758, 23.914], [9.009, 9.052, 16.115], [6.164, 1.316, 23.848], [7.568, 8.389, 13.463], [2.667, 10.447, 22.371], [0.909, 1.361, 21.892], [6.169, 10.447, 22.375], [4.413, 1.356, 21.891], [6.324, 5.418, 15.443], [9.668, 10.451, 22.378], [9.669, 9.014, 23.909], [9.614, 5.413, 20.292], [4.418, 9.33, 22.086], [7.917, 1.36, 21.895], [4.419, 7.863, 23.481], [4.152, 8.232, 20.06], [6.251, 9.468, 18.143], [0.914, 2.609, 23.482], [1.264, 1.399, 19.672], [6.162, 3.758, 23.904], [0.864, 5.143, 19.439], [7.824, 5.554, 19.365], [9.734, 10.115, 17.91], [7.92, 7.863, 23.482], [7.961, 3.856, 18.516], [6.165, 5.198, 22.381], [2.666, 5.198, 22.387], [4.47, 4.149, 19.591], [1.178, 0.446, 17.902], [0.918, 7.865, 23.487], [9.665, 1.318, 23.852], [2.741, 5.042, 20.231], [5.596, 7.566, 18.876], [6.186, 8.598, 16.303], [9.667, 5.201, 22.388], [7.92, 6.609, 21.899], [5.677, 6.534, 16.833], [9.972, 0.456, 19.946], [8.96, 1.368, 17.338], [7.918, 4.083, 22.094], [7.921, 9.332, 22.089], [3.165, 2.489, 19.212], [2.667, 6.57, 23.858], [10.458, 5.52, 17.716], [2.663, 1.316, 23.842], [0.916, 4.085, 22.1], [6.17, 6.567, 23.852], [7.809, 4.971, 13.954], [2.199, 4.541, 16.509], [4.412, 4.08, 22.089], [7.915, 2.612, 23.481], [9.664, 3.76, 23.914], [4.494, 1.008, 19.59], [8.054, 9.616, 18.802], [0.913, 6.612, 21.904], [10.131, 3.242, 16.65], [10.235, 7.893, 13.295], [7.811, 6.632, 17.658], [9.164, 3.614, 12.861], [1.304, 2.713, 14.816], [0.214, 1.18, 13.043], [6.546, 7.487, 11.293], [0.658, 9.744, 13.976], [6.614, 3.092, 13.807], [2.313, 8.812, 17.235], [3.699, 6.843, 16.238], [9.11, 6.334, 14.861], [4.868, 3.963, 12.263], [6.136, 3.012, 16.262], [8.455, 0.84, 13.959], [0.197, 8.301, 17.896], [5.905, 0.968, 17.903], [6.168, 5.623, 12.81], [7.862, 1.759, 19.508], [8.314, 3.755, 15.582]]}, "structure_after_r2SCAN": {"cell_angstrom": [10.5, 10.5, 29.0], "elements": "Si O O Si O O Si O O O O O O O O O O O Si Si O Si O O O O Si Si O O Si O O Si Si O Si O Si Si O O O O Si Si O O O O O O O Si Si O O O Si Si Si O O Si O O O Si O O O Si O O O O Hf O O O O Hf O O O O Hf O O O O O O Hf O Hf O O Hf O O O O Hf Hf Hf Hf Hf O Hf Hf Hf Hf O Hf Hf Hf O Hf O O O O Hf O Hf O O O O O O O O O O Hf O O Hf O Hf O O Pm La O O O Pm La O O La O O Pm La O O O O Pm O", "tags": "00100110100011011001000010011011101100100111100001101101110010010111010111121121111211222212122221221222112121112122112211122111221212221122211211111111111111111111", "positions_angstrom": [[9.808, 4.388, 5.882], [6.827, 3.411, 7.675], [9.732, 9.439, 11.657], [0.954, 9.727, 6.329], [6.502, 7.398, 5.333], [4.848, 6.721, 9.74], [2.962, 4.451, 8.924], [2.878, 5.903, 8.237], [8.592, 7.932, 9.634], [0.759, 0.532, 5.343], [5.803, 4.938, 5.885], [9.678, 7.114, 7.337], [0.534, 5.255, 12.004], [4.4, 1.279, 11.286], [9.866, 4.404, 7.496], [3.019, 8.378, 8.947], [9.709, 3.835, 10.118], [4.779, 7.23, 7.17], [6.358, 0.833, 6.317], [9.567, 4.531, 11.602], [8.28, 4.0, 5.487], [10.03, 7.358, 5.774], [0.396, 3.266, 5.389], [7.738, 0.859, 7.216], [6.01, 3.933, 10.361], [0.888, 8.255, 5.648], [6.811, 3.658, 6.079], [9.596, 9.254, 10.079], [2.541, 9.833, 11.108], [4.859, 0.7, 7.033], [0.133, 4.382, 8.889], [1.927, 7.326, 11.222], [4.698, 4.465, 17.352], [3.263, 0.778, 7.467], [5.824, 3.174, 8.978], [2.821, 4.812, 10.592], [3.914, 7.117, 8.513], [10.159, 9.804, 7.351], [5.814, 0.623, 10.592], [6.037, 6.415, 6.528], [4.265, 3.652, 8.494], [8.548, 5.78, 11.828], [5.968, 1.57, 9.27], [1.569, 3.648, 8.676], [1.518, 5.804, 10.844], [0.844, 1.93, 6.194], [7.196, 6.24, 7.687], [6.655, 10.052, 5.336], [10.175, 5.834, 5.207], [1.802, 1.764, 11.465], [6.093, 0.546, 14.217], [2.39, 1.992, 6.757], [0.579, 8.864, 9.568], [2.901, 0.893, 10.707], [7.415, 8.677, 5.73], [0.246, 3.037, 18.63], [0.576, 5.846, 9.513], [3.055, 0.934, 9.076], [9.21, 0.554, 7.863], [8.287, 7.394, 8.105], [2.397, 3.318, 14.784], [6.299, 2.237, 5.472], [8.869, 8.301, 5.086], [2.042, 8.621, 10.185], [10.222, 1.77, 7.393], [6.981, 1.064, 11.632], [5.784, 9.553, 10.462], [7.106, 1.374, 13.192], [7.6, 8.695, 7.372], [9.054, 0.146, 9.424], [2.43, 9.941, 6.997], [2.189, 5.702, 15.187], [5.587, 9.923, 19.76], [3.851, 2.695, 14.653], [5.697, 4.889, 19.804], [5.776, 8.657, 23.381], [7.211, 9.387, 14.61], [2.532, 4.764, 13.847], [2.277, 8.66, 23.383], [2.317, -0.374, 19.781], [1.997, 6.943, 18.593], [9.157, 6.765, 16.41], [5.298, 2.24, 19.39], [4.022, 6.254, 21.378], [3.644, 9.319, 17.879], [0.926, 6.699, 15.091], [4.02, 2.256, 22.955], [9.274, 6.218, 23.34], [0.524, 8.979, 21.57], [2.274, 3.405, 23.392], [8.808, 8.806, 15.635], [5.772, 0.963, 23.326], [7.497, 8.364, 13.076], [2.274, 10.094, 21.849], [0.516, 1.008, 21.37], [5.776, 10.094, 21.853], [4.02, 1.004, 21.369], [6.044, 5.056, 15.127], [9.275, 10.098, 21.856], [9.276, 8.662, 23.387], [9.308, 5.124, 19.78], [4.025, 8.977, 21.564], [7.524, 1.007, 21.373], [4.026, 7.51, 22.959], [3.385, 7.908, 19.391], [5.815, 9.07, 17.73], [0.522, 2.256, 22.96], [0.872, 1.208, 19.189], [5.769, 3.405, 23.382], [0.593, 5.051, 18.919], [7.48, 5.098, 18.973], [9.398, 9.872, 17.468], [7.527, 7.51, 22.96], [7.595, 3.396, 18.138], [5.772, 4.845, 21.858], [2.273, 4.846, 21.865], [4.096, 3.787, 19.118], [0.754, 0.34, 17.376], [0.525, 7.512, 22.964], [9.272, 0.966, 23.33], [2.378, 4.649, 19.761], [4.985, 7.251, 18.391], [5.938, 8.276, 15.857], [9.274, 4.848, 21.866], [7.527, 6.256, 21.377], [5.285, 6.185, 16.437], [9.556, 0.191, 19.449], [8.507, 1.07, 16.866], [7.525, 3.73, 21.572], [7.528, 8.979, 21.567], [2.77, 2.134, 18.758], [2.274, 6.217, 23.336], [10.116, 5.211, 17.183], [2.27, 0.963, 23.32], [0.523, 3.732, 21.578], [5.777, 6.214, 23.33], [7.605, 4.75, 13.67], [2.002, 4.318, 16.111], [4.02, 3.727, 21.567], [7.522, 2.259, 22.959], [9.272, 3.407, 23.392], [4.078, 0.644, 19.061], [7.67, 9.276, 18.24], [0.52, 6.259, 21.382], [9.869, 2.874, 16.351], [10.044, 7.684, 13.191], [7.396, 6.322, 17.377], [9.144, 3.49, 12.732], [1.091, 2.386, 14.615], [0.248, 0.852, 12.968], [6.458, 7.305, 11.172], [0.82, 9.499, 14.18], [6.518, 2.9, 13.378], [1.834, 8.796, 16.176], [3.417, 6.647, 15.693], [8.741, 6.217, 14.575], [4.665, 3.832, 12.183], [6.006, 2.696, 15.911], [8.509, 0.757, 13.768], [-0.092, 8.077, 17.372], [5.518, 0.567, 17.405], [5.966, 5.532, 12.648], [7.376, 1.26, 19.004], [8.111, 3.574, 15.309]]}, "notes_on_the_results": {"known_limit": "Where our DFT code holds a lanthanide's 4f shell in the core, it uses pslibrary's PAW files with an added f projector. That projector was set by agreement with VASP, so a repeat in VASP isn't wholly independent. "}, "run_times": ["melt and quench of 2 cells with the learned potential PET-MAD, 64 runs (164 atoms): 2,078 to 4,706 s each on 4 vCPUs (AMD EPYC, Intel Xeon).", "r²SCAN relaxation in our DFT code, 128 runs (164 atoms): 149 to 1,070 s each on 16 vCPUs (AMD EPYC, Intel Xeon).", "HSE06 single point in our DFT code, 4 runs (164 atoms): 526 to 915 s each on 16 vCPUs (AMD EPYC, Intel Xeon)."]}